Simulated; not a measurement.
{"formula": "Cs3BeCl5", "space_group": "I4/mcm", "property": "spin–orbit splittings at the band edges", "method": {"name": "r²SCAN with spin–orbit coupling", "program": "dft", "known_error": "In our tests on 11 semiconductors with no atom heavier than tellurium, r²SCAN's split-off energies were typically 5% under the measured ones (in Carrier and Wei, arXiv:cond-mat/0403409), while its gaps are usually too narrow, and its spin splittings have had only one test against measurement (Sakano et al., arXiv:1205.3005)."}, "notes": ["The bands, and so the gap, were made self-consistent with spin–orbit coupling, with no atom moved.", "The crystal has an inversion, which with time reversal keeps every level twofold, so no band's spins are split.", "The remaining notes are on the crystal's structure and ground state.", "The gap of a halide in r²SCAN+rVV10 is typically 25 to 35% too narrow, by our tests."], "values": {"r²SCAN_gap_without_the_coupling_eV": 6.08, "r²SCAN_gap_with_the_coupling_eV": 6.06, "valence_top_at": "Γ", "conduction_bottom_at": "Γ", "valence_spin_splitting_meV": 0, "valence_spin_splitting_coefficient_α_eV_Å": 0, "conduction_spin_splitting_meV": 0, "conduction_spin_splitting_coefficient_α_eV_Å": 0}, "structure": {"cell": {"a": 9.078, "c": 13.807}, "sites": [["Cs", "4a", 0, 0, 0.25], ["Cs", "8h", 0.1671, 0.6671, 0], ["Be", "4b", 0, 0.5, 0.25], ["Cl", "4c", 0, 0, 0], ["Cl", "16l", 0.1298, 0.6298, 0.3346]], "relaxed_in": "r²SCAN+rVV10", "starting_structure": "a calculated one from the Alexandria database"}, "ground_state": {"method": "r²SCAN+rVV10", "program": "dft", "energy_above_hull_meV_per_atom": 3, "magnetic_order": "none"}, "notes_on_the_results": {"notes": ["Without the coupling, neither edge is a threefold level that lies clear of the other bands, so no split-off energy is given."]}, "run_times": {"this_property": ["r²SCAN single point, 2 runs (18 atoms): 7 s (16 k-points) and 13 s (75 k-points) on 4 vCPUs (AMD EPYC).", "r²SCAN single point with band energies (18 atoms, 16 k-points, bands at 37 k-points): 9 s on 16 vCPUs (AMD EPYC).", "r²SCAN single point with band energies (18 atoms, 16 k-points, bands at 17 k-points): 13 s on 4 vCPUs (AMD EPYC).", "r²SCAN+SOC single point with band energies (18 atoms, 16 k-points, with a search for the band edges over many further k-points): 30 s on 16 vCPUs (AMD EPYC).", "Together these used 13 vCPU-minutes."]}}